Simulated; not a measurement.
{"formula": "MgIn2S4", "space_group": "Fd-3m", "property": "point defect", "of": {"defect": "In vacancy"}, "method": {"name": "HSE06 supercell at one k-point, with the atoms held where r²SCAN left them after a search in PBEsol, and corrected for its size", "program": "VASP 6.6.1, with our DFT code for the band gap and the permittivities, and pydefect 0.10.1 for the correction"}, "notes": ["The remaining notes are on the crystal's structure and ground state.", "The gap in r²SCAN is typically 20 to 30% too narrow, by our tests."], "caution": "Some of these results are doubtful; see the notes after them.", "values": {"host_band_gap_eV": 2.75, "stable_charges": null, "transition_levels": [{"charges": "+3/+1", "above_valence_band_eV": 0.71, "below_conduction_band_eV": 2.04}, {"charges": "+1/-1", "above_valence_band_eV": null, "below_conduction_band_eV": null}, {"charges": "-1/-3", "above_valence_band_eV": null, "below_conduction_band_eV": null}]}, "structure": {"origin_choice": 2, "cell": {"a": 10.8}, "sites": [["Mg", "8a", 0.125, 0.125, 0.125], ["In", "16d", 0.5, 0.5, 0.5], ["S", "32e", 0.257, 0.257, 0.257]], "relaxed_in": "r²SCAN", "starting_structure": "a calculated one from the Materials Project"}, "ground_state": {"method": "r²SCAN", "program": "our DFT code", "energy_above_hull_meV_per_atom": 0, "magnetic_order": "none"}, "notes_on_the_results": {"notes": ["Charges from +3 to −3 were calculated, in a supercell of 56 atoms whose images lie 10.8 Å apart. There, at one mean-value k-point, away from Γ, VASP relaxed 43 defect structures with PBEsol, and then, with r²SCAN, the best at each charge that the defect held. A relaxation stops, often at its first step in the second functional, once it is predicted to gain under 4 meV more in the first or 8 meV in the second, and that gain is counted. One that runs out of steps may have up to 50 meV left. The size correction (after Kumagai and Oba) uses a static permittivity of 11.4.", "VASP then ran HSE06 on eight of the defect's structures and on the perfect cell, with the atoms held. Those are the states that were stable in r²SCAN or might become so, and the hybrid hasn't tested any other charge. The valence-band top is the perfect cell's highest level, moved by r²SCAN's step from its k-point to the true top, and the gap of 2.7 eV is HSE06's by our DFT code.", "A hybrid can put a charge's structures and spins in another order than r²SCAN does, and tends to favour bonds between anions. So any other one that r²SCAN had relaxed was to be repeated too, if by r²SCAN's differences of energy it would come within 0.2 eV of being stable in HSE06, or within 0.8 eV where it has more such bonds than r²SCAN's choice. That added one run, at a charge of +2, but that changes none of the stable states.", "The level (+3/+1) lies 0.71 eV above the valence-band top and 2.04 eV below the conduction-band bottom. It takes more than one electron at once, but a charge between may be stable, so a negative U isn't shown.", "At a charge of −3, its 6 nearest S (at first 2.63 Å away) move about 0.1 Å outwards. At a charge of −1, its 6 nearest S (at first 2.63 Å away) move by up to 0.1 Å outwards and 0.4 Å inwards, and two S have formed a bond of 2.10 Å. At a charge of +1, one S atom nearby moves 2.3 Å, into the empty site, and then has 2 S at 2.07 to 2.15 Å. At a charge of +3, one S atom nearby moves 3.1 Å, into the empty site, and then has 3 S at 2.07 to 2.16 Å.", "At a charge of 0 and −1 at least one starting structure didn't settle, or rearranged the whole cell, and is left out. At a charge of −1 or above, the vacancy's holes can bond the anions around it in many ways. So further starting structures brought those anions together, or moved one towards the empty site. The most promising new structures, if any, were also relaxed in r²SCAN, and count where it finds them clearly lower. A still lower one isn't ruled out.", "At a charge of +3 it has in effect become S on In's site beside a vacancy of S. No barrier to that change was calculated, so a plain vacancy may persist, with other levels. Only the nearest neighbours are listed, so longer bonds may be left out.", "HSE06 often makes so wide a gap too narrow, by a few tenths of an eV or, in the widest, by over 2 eV, so levels may lie further from one edge or both than is given, and one just inside the true gap may be missed.", "Separate calculations, on this crystal or similar ones, suggest that, at a charge of +3, +1, −2 or −3, the vacancy may have a lower structure than this search found. So the values that this is estimated to change most aren't given, and others may be off by some tenths of an eV. The other values and notes are for the structures that were found, which may persist behind a barrier that wasn't calculated.", "The remaining notes are on the crystal's structure and ground state.", "Only estimates put some other structures of this formula higher, so one may still be lower. They rest partly on a stored DFT result in our DFT code's r²SCAN+rVV10, shifted by a fit to the scale of our DFT code's r²SCAN, and partly on a structure that a learned potential relaxed, and DFT didn't."], "on_the_method": {"known_error": "This sort of defect wasn't checked systematically, but donors' levels deeper than 0.1 eV were 0.3 eV from measured ones on average, and anion vacancies' 0.5 eV."}}, "run_times": {"this_property": ["Our DFT code, r²SCAN single point (14 atoms, 3×3×3 k-mesh): 3 s on 4 vCPUs (Intel Xeon 6975P-C).", "Our DFT code, HSE06 single point with band energies (14 atoms, 3×3×3 k-mesh, bands at 1 k-point): 76 s on 16 vCPUs (AMD EPYC).", "Our DFT code, r²SCAN single point with band energies (14 atoms, 4×4×4 k-mesh, bands at 4 k-points): 6 s on 4 vCPUs (AMD EPYC).", "Our DFT code, r²SCAN DFPT Γ-point phonons, permittivity and Born charges with their ground state (14 atoms, 4×4×4 k-mesh, further k-points of its own for the field's response): 32 s on 16 vCPUs (AMD EPYC).", "pydefect, finite-size charge corrections, 62 runs: 1 to 6 s each on 4 vCPUs, summing to 2.6 min.", "Its runs, timed or not, include those on the perfect crystal, and the semilocal search for the defect's structures."]}}